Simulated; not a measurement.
{"formula": "Sc4O", "space_group": "Cmce", "property": "shifts of the vibrations at Γ with pressure", "method": {"name": "harmonic modes at Γ, from force constants by displacements in r²SCAN, in cells with 2% less and more volume, with the shape and atoms relaxed, in the same magnetic order", "program": "The DFT code, with our own scripts for the modes and their slopes", "known_error": "In our only test on a metal, Sb, the slope was nearly twice the measured one, while in 14 insulators without moments, half of 62 measured slopes, all under 10 cm⁻¹ per GPa, were met within 0.4."}, "notes": ["A Grüneisen parameter is −d ln ν/d ln V, and a slope is that times the frequency over the bulk modulus, both at zero pressure and 0 K.", "In our tests, two codes' Grüneisen parameters differed by up to 0.15 for lines above 170 cm⁻¹, and mostly by up to 0.4 for those from 90 to 150, and none under 90 was compared. For a line near 90 cm⁻¹ that pressure softens fast, they were −5.9 and −4.4.", "In our tests on 20 non-magnetic metals in r²SCAN, 1.5 times the k-points along each axis changed the highest line's Grüneisen parameter by 3% or less in 18, and by 10 and 14% in the other two.", "The k-points can move a metal's low modes far: in our tests a denser mesh raised one by half in one metal, and made a large imaginary one real in another.", "The remaining notes are on the crystal's structure and ground state.", "r²SCAN can give a metal moments that are too large, or that the real one lacks, and can choose the wrong order."], "caution": "Some of these results are doubtful; see the notes after them.", "structure": {"cell": {"a": 6.4, "b": 11.4, "c": 5.305}, "sites": [["Sc", "8e", 0.25, 0.0706, 0.25], ["Sc", "8f", 0, 0.1681, 0.7818], ["O", "4a", 0, 0, 0]], "relaxed_in": "r²SCAN", "starting_structure": "a calculated one from the Alexandria database"}, "values": {"highest_mode_slope_cm-1_per_GPa": 9.1, "highest_mode_gruneisen_parameter": 1.93, "least_gruneisen_parameter_of_modes_from_50_cm-1": -0.1, "modes": [{"frequency_cm-1": 85, "symmetry": "B1g", "allowed_in": "Raman", "gruneisen_parameter": 0.5, "slope_cm-1_per_GPa": 0.6, "kinetic_energy_and_motion": "Sc 100%"}, {"frequency_cm-1": 115, "symmetry": "Ag", "allowed_in": "Raman", "gruneisen_parameter": 0.5, "slope_cm-1_per_GPa": 0.7, "kinetic_energy_and_motion": "Sc 100%"}, {"frequency_cm-1": 125, "symmetry": "B2g", "allowed_in": "Raman", "gruneisen_parameter": -0.1, "slope_cm-1_per_GPa": -0.2, "kinetic_energy_and_motion": "Sc 100%"}, {"frequency_cm-1": 151, "symmetry": "B1g", "allowed_in": "Raman", "gruneisen_parameter": 0.6, "slope_cm-1_per_GPa": 1.1, "kinetic_energy_and_motion": "Sc 100%"}, {"frequency_cm-1": 167, "symmetry": "B3g", "allowed_in": "Raman", "gruneisen_parameter": 0.6, "slope_cm-1_per_GPa": 1.2, "kinetic_energy_and_motion": "Sc 100%"}, {"frequency_cm-1": 186, "symmetry": "B1u", "allowed_in": "infrared", "gruneisen_parameter": 1.05, "slope_cm-1_per_GPa": 2.4, "kinetic_energy_and_motion": "Sc 98%"}, {"frequency_cm-1": 187, "symmetry": "B3g", "allowed_in": "Raman", "gruneisen_parameter": 1.67, "slope_cm-1_per_GPa": 3.9, "kinetic_energy_and_motion": "Sc 100%"}, {"frequency_cm-1": 194, "symmetry": "Ag", "allowed_in": "Raman", "gruneisen_parameter": 0.67, "slope_cm-1_per_GPa": 1.6, "kinetic_energy_and_motion": "Sc 100%"}, {"frequency_cm-1": 199, "symmetry": "B3u", "allowed_in": "infrared", "gruneisen_parameter": 1.02, "slope_cm-1_per_GPa": 2.5, "kinetic_energy_and_motion": "Sc 100%"}, {"frequency_cm-1": 204, "symmetry": "B1g", "allowed_in": "Raman", "gruneisen_parameter": 1.78, "slope_cm-1_per_GPa": 4.6, "kinetic_energy_and_motion": "Sc 100%"}, {"frequency_cm-1": 213, "symmetry": "B2g", "allowed_in": "Raman", "gruneisen_parameter": 1.64, "slope_cm-1_per_GPa": 4.4, "kinetic_energy_and_motion": "Sc 100%"}, {"frequency_cm-1": 214, "symmetry": "Au", "allowed_in": "neither Raman nor infrared", "gruneisen_parameter": 0.71, "slope_cm-1_per_GPa": 1.9, "kinetic_energy_and_motion": "Sc 96%"}, {"frequency_cm-1": 218, "symmetry": "B2u", "allowed_in": "infrared", "gruneisen_parameter": 1.03, "slope_cm-1_per_GPa": 2.8, "kinetic_energy_and_motion": "Sc 99%"}, {"frequency_cm-1": 224, "symmetry": "Au", "allowed_in": "neither Raman nor infrared", "gruneisen_parameter": 2.43, "slope_cm-1_per_GPa": 6.8, "kinetic_energy_and_motion": "Sc 88%"}, {"frequency_cm-1": 227, "symmetry": "B2u", "allowed_in": "infrared", "gruneisen_parameter": 2.6, "slope_cm-1_per_GPa": 7.4, "kinetic_energy_and_motion": "Sc 84%, O 16%"}, {"frequency_cm-1": 233, "symmetry": "B3g", "allowed_in": "Raman", "gruneisen_parameter": 1.31, "slope_cm-1_per_GPa": 3.8, "kinetic_energy_and_motion": "Sc 100%"}, {"frequency_cm-1": 238, "symmetry": "B1u", "allowed_in": "infrared", "gruneisen_parameter": 0.84, "slope_cm-1_per_GPa": 2.5, "kinetic_energy_and_motion": "Sc 92%"}, {"frequency_cm-1": 241, "symmetry": "B3u", "allowed_in": "infrared", "gruneisen_parameter": 0.47, "slope_cm-1_per_GPa": 1.4, "kinetic_energy_and_motion": "Sc 89%"}, {"frequency_cm-1": 252, "symmetry": "Ag", "allowed_in": "Raman", "gruneisen_parameter": 1.39, "slope_cm-1_per_GPa": 4.4, "kinetic_energy_and_motion": "Sc 100%"}, {"frequency_cm-1": 265, "symmetry": "B1u", "allowed_in": "infrared", "gruneisen_parameter": 1.0, "slope_cm-1_per_GPa": 3.3, "kinetic_energy_and_motion": "Sc 92%"}, {"frequency_cm-1": 318, "symmetry": "Au", "allowed_in": "neither Raman nor infrared", "gruneisen_parameter": 2.39, "slope_cm-1_per_GPa": 9.5, "kinetic_energy_and_motion": "O 84%, Sc 16%; stretches Sc–O"}, {"frequency_cm-1": 319, "symmetry": "B2u", "allowed_in": "infrared", "gruneisen_parameter": 3.03, "slope_cm-1_per_GPa": 12.1, "kinetic_energy_and_motion": "O 78%, Sc 22%; stretches Sc–O"}, {"frequency_cm-1": 325, "symmetry": "B3g", "allowed_in": "Raman", "gruneisen_parameter": 1.23, "slope_cm-1_per_GPa": 5.0, "kinetic_energy_and_motion": "Sc 100%"}, {"frequency_cm-1": 342, "symmetry": "B1u", "allowed_in": "infrared", "gruneisen_parameter": 1.64, "slope_cm-1_per_GPa": 7.0, "kinetic_energy_and_motion": "O 86%; stretches Sc–O"}, {"frequency_cm-1": 345, "symmetry": "B2u", "allowed_in": "infrared", "gruneisen_parameter": 1.87, "slope_cm-1_per_GPa": 8.1, "kinetic_energy_and_motion": "O 97%; stretches Sc–O"}, {"frequency_cm-1": 355, "symmetry": "B1u", "allowed_in": "infrared", "gruneisen_parameter": 2.01, "slope_cm-1_per_GPa": 8.9, "kinetic_energy_and_motion": "O 88%; stretches Sc–O"}, {"frequency_cm-1": 376, "symmetry": "B3u", "allowed_in": "infrared", "gruneisen_parameter": 1.93, "slope_cm-1_per_GPa": 9.1, "kinetic_energy_and_motion": "O 81%, Sc 19%; stretches Sc–O"}], "bulk_modulus_GPa": 80, "percent_change_of_axes_for_1_percent_of_volume": {"a": 0.31, "b": 0.36, "c": 0.33}}, "ground_state": {"method": "r²SCAN", "program": "dft", "energy_above_hull_meV_per_atom": 20, "magnetic_order": "ferromagnetic", "kind_of_order_is_decided_in_this_method": false}, "notes_on_the_results": {"notes": ["If it's really a metal, free electrons largely hide the infrared lines.", "A separate calculation of its harmonic spectrum, by frozen waves, found no imaginary mode at its own wavevectors.", "The remaining notes are on the crystal's structure and ground state.", "The magnetic order is undecided, since the lowest states are too close to rank with confidence."]}, "run_times": {"this_property": ["r²SCAN relaxation in a fixed cell, 6 runs (10 atoms, 504 k-points, spin-polarised): from 26 s to 47 s (both of those: 3 steps) on 16 vCPUs (AMD EPYC), summing to 3.2 min.", "r²SCAN finite-difference Γ-point phonons with their ground state, 3 runs (10 atoms, 504 k-points, spin-polarised): 18 to 20 min each on 16 vCPUs (Intel Xeon), summing to 57 min.", "Together these used 16 vCPU-hours."]}}